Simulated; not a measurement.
{"formula": "Cs3Ag2HgCl9", "space_group": "P-3m1", "property": "optical response and colour of a metal", "method": {"name": "r²SCAN+rVV10", "program": "dft", "known_error": "In our tests on 21 metals, its reflectance near 633 nm missed the measured one by 4 percentage points in the median, but by 19 to 28 in copper, TiN and AuAl₂, and in an earlier test by 38 in VN."}, "notes": ["The spectrum is that of independent particles, without local fields or spin–orbit coupling. The free electrons' damping isn't calculated, but taken as 0.1 eV. The transitions between bands are smeared by 0.1 eV, and their lifetimes, which would smooth peaks and dips, are left out.", "A reflectance is a flat surface's at normal incidence, and the colour is that of its mirror reflection in daylight. They and ε are means over polarisations. The film is free-standing and has that mean ε, and the sunlight is AM1.5G. The sphere is far smaller than the wavelength, and a value for a range is a mean over photon energy. The dip is the lowest clear local minimum from 390 to 750 nm, and its place is only rough.", "The lowest plasmon is taken as the first energy at which ε₁ rises through zero with an ε₂ under 2, or under 5 if that zero is sharp. The strongest peak of energy loss can lie far higher.", "The remaining notes are on the crystal's structure and ground state.", "By the formula's charges, there are holes on its Ag, its Hg or its anions, which r²SCAN+rVV10 may spread too far. So the real crystal may have moments or a gap, as most other salts with such holes do in our calculations."], "values": {"unscreened_plasma_energy_of_free_electrons_eV": 2.16, "least_unscreened_plasma_energy_over_polarisations_eV": 2.1, "polarisation_of_plasmon_and_onset": "none, as they are those of the mean ε", "lowest_plasmon_eV": 1.73, "interband_onset_eV": null, "width_of_clear_window_above_plasmon_eV": 1.55, "reflectance_percent": {"450 nm": 5, "550 nm": 3, "633 nm": 3, "650 nm": 3}, "permittivity_at_633_nm": {"ε1": 1.0, "ε2": 0.77}, "dip_in_reflectance": {"wavelength_nm": 510, "reflectance_percent": 2}, "interband_ε2": {"0.5 eV": 20, "0.75 eV": 6.8, "1 eV": 2.2, "1.25 eV": 0.9, "1.5 eV": 1.4, "2 eV": 0.76, "3 eV": 0.34, "5 eV": 0.73}, "colour_CIELAB": {"L*": 20, "a*": 11, "b*": -12, "C*": 16}, "sunlight_absorbed_by_an_opaque_piece_percent": 68, "daylight_through_a_10_nm_film_percent": 93, "width_of_hyperbolic_range_eV": 0.0, "absorption_of_a_small_sphere_in_water_um2_per_um3": {"400 to 700 nm": 4.9, "700 to 1350 nm": 33}, "mean_interband_ε2_from_800_to_2500_nm": 4.6}, "structure": {"cell": {"a": 7.291, "c": 8.934}, "sites": [["Cs", "1a", 0, 0, 0], ["Cs", "2d", "1/3", "2/3", 0.3333], ["Ag", "2d", "1/3", "2/3", 0.8396], ["Hg", "1b", 0, 0, 0.5], ["Cl", "3e", 0.5, 0, 0], ["Cl", "6i", 0.1686, 0.8314, 0.6702]], "relaxed_in": "r²SCAN+rVV10", "starting_structure": "a calculated one from the Alexandria database"}, "ground_state": {"method": "r²SCAN+rVV10", "program": "dft", "energy_above_hull_meV_per_atom": 7, "magnetic_order": "none"}, "notes_on_the_results": {"notes": ["The free electrons' plasma energy is 2.16 eV (2.2 across c and 2.1 along c). With the transitions between bands, the lowest plasmon lies at 1.73 eV, where the mean ε₁ rises through zero and ε₂, with the free electrons' part, is 0.93.", "Up to 8 eV, the mean ε₂ of the transitions between bands has local peaks of 1.4 at 1.5 eV, 2.2 at 3.8 eV and 1.7 at 6.5 eV. It is already over 1 at 0.3 eV, the lowest energy that is looked at, so no onset is given. But it falls under 1 higher up. Counting only energies below 5 eV, it stays there longest from 1.68 eV, and that stretch ends at 3.28 eV. It stays under 1 from the plasmon up to 3.28 eV, which is a clear window of 1.55 eV.", "Between 0.5 and 5 eV, a small sphere of it in water absorbs with its most prominent peak at 1.20 eV, where its cross-section for each volume is 109 μm² per μm³ and ε is −3.5 + 1.0i. The sphere's plasmon needs ε₁ near −3.5 and a small ε₂.", "The remaining notes are on the crystal's structure and ground state.", "The ground state's Fermi level lies about 0.6 eV below a gap of about 1.1 eV, with 2 holes between them for every 15 atoms."]}, "run_times": {"this_property": ["r²SCAN+rVV10 single point with independent-particle optics (15 atoms, 144 k-points, 187 bands, k·p interpolation between the k-points): 49 s on 16 vCPUs (Intel Xeon)."]}}